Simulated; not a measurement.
{"formula": "TiV4Cr", "space_group": "P2_1/m", "property": "Bader charges", "method": {"name": "r²SCAN, with Bader's analysis of the density", "program": "our DFT code", "known_error": "In our tests on over 100 crystals, our DFT code's and VASP's mean charges of an element differed by 0.01 e in the median, and by about 0.3 e at most, in perchlorates, where our DFT code's match a calculation with all the electrons."}, "notes": ["Sites are numbered by element in the order of the structure's list, and are given only where an element's atoms differ by 0.05 e or more.", "A range is over the atoms of one site, which the magnetic order or its distortion makes unlike.", "A Bader charge is not an oxidation state: in a salt it's usually smaller, and in an alloy it also counts how the atoms share the space.", "Our own script averages the atoms' charges, and gives any maximum of the density on a bond between two like atoms of a non-metal or metalloid to those atoms.", "Electrons between the atoms, as in an electride, count as an atom's unless the density has a maximum there.", "The remaining notes are on the crystal's structure and ground state.", "r²SCAN puts the magnetic metals Cr, Fe and Co too low in energy beside many of their compounds, so one that has been made can seem unstable, most of all where that element is among its competing phases.", "r²SCAN can give a metal moments that are too large, or that the real one lacks, and can choose the wrong order.", "r²SCAN's large moments on V made several metals' volumes over 5% too large in our tests."], "caution": "The crystal's structure or ground state is in some doubt; see the notes after the results.", "values": {"mean_charges_e": {"Ti": 0.89, "V": -0.05, "Cr": -0.7}, "charges_of_unlike_sites_e": {"V1": -0.12, "V2": -0.03, "V3": -0.09, "V4": {"from": 0.02, "to": 0.08}}, "mean_basin_volumes_Å3": {"Ti": 11.4, "V": 14.4, "Cr": 16.4}}, "structure": {"cell": {"a": 5.334, "b": 4.255, "c": 7.981, "beta": 109.9}, "sites": [["Ti", "2e", 0.1305, 0.25, 0.2522], ["V", "2e", 0.1338, 0.25, 0.9175], ["V", "2e", 0.1208, 0.25, 0.587], ["V", "2e", 0.613, 0.25, 0.5784], ["V", "2e", 0.6286, 0.25, 0.9148], ["Cr", "2e", 0.6281, 0.25, 0.2469]], "relaxed_in": "r²SCAN", "starting_structure": "a calculated one from the Alexandria database"}, "ground_state": {"method": "r²SCAN", "program": "our DFT code", "energy_above_hull_meV_per_atom": 47, "magnetic_order": "ferrimagnetic"}, "notes_on_the_results": {"notes": ["The remaining notes are on the crystal's structure and ground state.", "In its magnetic order, a distortion shifts atoms by up to 0.06 Å, which is averaged out in the structure that is given."]}, "run_times": {"this_property": ["Our DFT code, r²SCAN single point with Bader charges (12 atoms, 560 k-points, spin-polarised): 3.0 min on 16 vCPUs (Intel Xeon)."]}}